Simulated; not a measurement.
{"formula": "KTl2InBr4", "space_group": "P2/m", "property": "spin–orbit splittings at the band edges", "method": {"name": "r²SCAN with spin–orbit coupling", "program": "dft", "known_error": "In our tests on 11 semiconductors with no atom heavier than tellurium, r²SCAN's split-off energies were typically 5% under the measured ones (in Carrier and Wei, arXiv:cond-mat/0403409), while its gaps are usually too narrow, and its spin splittings have had only one test against measurement (Sakano et al., arXiv:1205.3005)."}, "notes": ["The bands, and so the gap, were made self-consistent with spin–orbit coupling, with no atom moved.", "The crystal has an inversion, which with time reversal keeps every level twofold, so no band's spins are split.", "Coordinates of k are in the reciprocal axes of the conventional cell.", "The remaining notes are on the crystal's structure and ground state.", "Without spin–orbit coupling, the gap in r²SCAN+rVV10 of a halide of Tl or Pb is typically about 10% too narrow.", "With spin–orbit coupling a gap in r²SCAN+rVV10 is usually too narrow, so it needn't be nearer the real one than the gap without."], "structure": {"cell": {"a": 8.051, "b": 4.635, "c": 8.071, "beta": 109.27}, "sites": [["K", "1a", 0, 0, 0], ["Tl", "1e", 0.5, 0.5, 0], ["Tl", "1g", 0.5, 0, 0.5], ["In", "1f", 0, 0.5, 0.5], ["Br", "2m", 0.2455, 0, 0.7512], ["Br", "2n", 0.2441, 0.5, 0.2459]], "relaxed_in": "r²SCAN+rVV10", "starting_structure": "a calculated one from the Alexandria database"}, "values": {"r²SCAN_gap_without_the_coupling_eV": 1.99, "r²SCAN_gap_with_the_coupling_eV": 1.82, "valence_top_at": "zone-boundary point k = (0.5, 0.5, −0.5)", "conduction_bottom_at": "zone-boundary point k = (0.5, 0.5, −0.5)", "valence_spin_splitting_meV": 0, "valence_spin_splitting_coefficient_α_eV_Å": 0, "conduction_spin_splitting_meV": 0, "conduction_spin_splitting_coefficient_α_eV_Å": 0}, "ground_state": {"method": "r²SCAN+rVV10", "program": "dft", "energy_above_hull_meV_per_atom": 36, "magnetic_order": "none"}, "notes_on_the_results": {"notes": ["Without the coupling, neither edge is a threefold level that lies clear of the other bands, so no split-off energy is given."]}, "run_times": {"this_property": ["r²SCAN single point, 2 runs (8 atoms): 13 s (32 k-points) and 25 s (128 k-points) on 4 vCPUs (Intel Xeon).", "r²SCAN single point with band energies (8 atoms, 32 k-points, bands at 96 k-points): 10 s on 16 vCPUs (Intel Xeon).", "r²SCAN single point with band energies (8 atoms, 32 k-points, bands at 23 k-points): 24 s on 4 vCPUs (Intel Xeon).", "r²SCAN+SOC single point with band energies (8 atoms, 32 k-points, with a search for the band edges over many further k-points): 15 s on 16 vCPUs (Intel Xeon).", "Together these used 11 vCPU-minutes."]}}